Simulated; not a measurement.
{"formula": "RbDy(SO4)2", "space_group": "Pnna", "property": "effective masses", "method": {"name": "r²SCAN without spin–orbit coupling or phonons, as the bare bands' conductivity masses, averaged over each edge's carriers at 300 K", "program": "Our DFT code and BoltzTraP2 26.3.1"}, "notes": ["A carrier's mass is the harmonic mean over directions.", "The distance to the next band is the least at one k-point, among the states within 0.1 eV of the edge.", "Real 4f levels, which are left out, can lie within the gap, and then take the place of a band edge.", "Values are capped at 50 mₑ. A heavier mass is only rough, and the interpolation's noise can make it far too light.", "The remaining notes are on the crystal's structure and ground state.", "Dy is calculated as trivalent, with its 4f electrons held in the core, so their moment and levels are left out. Its PAW file is pslibrary's, regenerated with an added f projector that was set by agreement with VASP.", "The gap in r²SCAN is usually too narrow, but the 4f levels that are left out, above all Pr's and Tb's, can really lie inside a wide gap, and make the real one narrower still."], "caution": "Some of these results are doubtful; see the notes after them.", "structure": {"cell": {"a": 9.452, "b": 13.152, "c": 5.303}, "sites": [["Rb", "4d", 0.0778, 0.25, 0.25], ["Dy", "4c", 0.25, 0, 0.6722], ["S", "8e", 0.086, 0.5845, 0.2645], ["O", "8e", 0.0655, 0.1124, 0.7819], ["O", "8e", 0.1011, 0.0234, 0.3125], ["O", "8e", 0.153, 0.6017, 0.5126], ["O", "8e", 0.1572, 0.6446, 0.0641]], "relaxed_in": "r²SCAN", "starting_structure": "a calculated one from the Materials Project"}, "values": {"electron_mass_mₑ": 3.0, "electron_masses_by_direction_mₑ": {"along a": 1.2, "along c": 7.9, "along b": 20}, "electron_density_of_states_mass_mₑ": 4.2, "effective_density_of_conduction_states_at_300_K_per_cm3": 2.2e+20, "conduction_bottom_at": "Γ", "distance_to_the_next_conduction_band_eV": 0.0, "hole_mass_mₑ": 3.5, "hole_masses_by_direction_mₑ": {"along a": 1.9, "along c": 3.0, "along b": "over 50"}, "hole_density_of_states_mass_mₑ": 5.6, "effective_density_of_valence_states_at_300_K_per_cm3": 3.3e+20, "valence_top_at": "Γ", "distance_to_the_next_valence_band_eV": 0.0}, "ground_state": {"method": "r²SCAN", "program": "our DFT code", "energy_above_hull_meV_per_atom": 0, "magnetic_order_without_4f_moments": "none"}, "notes_on_the_results": {"notes": ["Holes, whose edge lies at Γ: 1.90 mₑ along a, 2.99 along c and 820 along b, with a harmonic mean of 3.48. Their density-of-states mass, with all bands and valleys, is 5.59 mₑ. At the edge's own wavevector, the next band lies 0.01 eV lower. Among the states within 0.1 eV of the edge, that vertical distance falls to zero.", "The remaining notes are on the crystal's structure and ground state.", "Learned potentials relaxed some other structures of this formula and put them higher, and DFT didn't calculate them, so one may still be lower."], "on_the_method": {"known_error": "We have no test on bands as narrow as its electrons' and holes', whose masses depend strongly on the functional, and whose real carriers often hop as small polarons."}}, "run_times": {"this_property": ["Our DFT code, r²SCAN single point with band energies, 5 runs (48 atoms, 16 k-points): from 21 s (bands at 26 k-points) to 1.7 min (bands at 320 k-points) on 16 vCPUs (AMD EPYC), summing to 5.5 min.", "BoltzTraP2, band interpolation and Boltzmann transport (48 atoms, 21 bands, 276 irreducible k-points): 7 s on 4 vCPUs (AMD EPYC).", "Together these used 89 vCPU-minutes."]}}